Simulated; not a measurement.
{"material": "amorphous SiO₂/largely crystalline HfO₂ with an oxide layer of 75% Ti and 25% V", "family": "dipole layers between amorphous silica and largely crystalline hafnia", "design": {"dopant": "V", "codopant": "Ti", "share": 75}, "added_cations_1e14_per_cm2": {"Ti": 5.44, "V": 1.81}, "method": "Learned potentials made this structure. NEP89 quenched the two films, and PET-MAD relaxed them, and then, with every mass set to 25 u, melted the middle of the stack at 5000 K, held it at 3200 K for 4.5 ps, cooled it to 1400 K in 9 ps and then to 100 K, and relaxed it. r²SCAN at 500 eV (PAW, Γ point, dipole correction) then relaxed it for up to 12 steps, towards 0.12 eV/Å. Atoms tagged 0 stayed where the potentials put them, and those tagged 2 moved as one body. The undoped stacks' and crystalline oxides' values were calculated beforehand in the DFT code, with the same PAW files. A threshold shift is the vacuum step of a blank, which is the same stack with a layer of HfO₂, less this stack's.", "check_against_measurements": "This method missed its check: for six elements, differences between mean shifts were 0.32 V off, where 0.25 was allowed and predicting no change gives 0.44. That supports a large change's direction, and not its size. The other quantities are unchecked. Measured with Ti alone, in other stacks: about +0.25 V for 1 nm of its oxide (Maeng et al., Applied Physics Letters 96, 082905, 2010). No measured shift was compared for V.", "limits": "There is no silicon channel, gate metal or fixed charge, and the layer was put at the interface by hand. The potentials have no explicit long-range electrostatics. PET-MAD's energies favour large dipoles more than r²SCAN's do, so it probably exaggerates differences between layers. The slab's free faces can set its gap. The melt's height is fixed by an assumed volume for each oxide, which the added thickness mostly repeats.", "note": "This is one small glass. Its step scatters from glass to glass by 0.6 to 1.2 V, depending on the layer, so only the mean of many is a prediction. A state's shares are as the DFT code divides it among the atoms, and another division would give other shares.", "zero_of_the_shifts": "The blank only adds HfO₂ to HfO₂, which should shift nothing, yet its vacuum step lies 0.26 ± 0.05 V from that of the stack with no layer, for an unknown cause. So the zero of these shifts is unsure by about that much, and those from the blank were mostly more negative than the measured ones. This layer's mean shift is negative from the blank and positive from the stack with no layer, so the calculation doesn't show which way it moves a threshold.", "threshold_shift_of_all_cells_V": {"mean": -0.18, "standard_error": 0.066, "cells": 126, "mean_from_the_stack_with_no_layer": 0.095}, "r2SCAN": {"vacuum_step_hafnia_less_silica_eV": -1.207, "slab_gap_eV": 2.811, "highest_filled_state_shares": {"O": 0.95, "Si": 0.0, "Hf": 0.05, "Ti": 0.0, "V": 0.0}, "lowest_empty_state_shares": {"O": 0.22, "Si": 0.02, "Hf": 0.0, "Ti": 0.6, "V": 0.16}, "threshold_shift_V": -1.179, "largest_force_left_eV_per_angstrom": 0.032, "dopants": {"Ti": {"effective_coordination_number": 3.98, "oxygen_bond_angstrom": 1.839, "share_of_its_oxygens_on_Si": 0.71, "share_of_its_oxygens_on_Hf": 0.05}, "V": {"effective_coordination_number": 3.59, "oxygen_bond_angstrom": 1.695, "share_of_its_oxygens_on_Si": 0.25, "share_of_its_oxygens_on_Hf": 0.38}}, "Si_O_Si_bridges": 39, "oxygens_on_one_Si": 18, "O_O_bonds": 0}, "structure_from_the_learned_potentials": {"cell_angstrom": [10.5, 10.5, 30.0], "elements": "O Si Si Si O O O Si O O O Si Si O Si O Si Si Si O Si O O Si O O O Si Si O O O O O Si O O Si O O Si O O O O Si O O Si O O O O Si O Si O O O Si Si O O Si O O O O O O O O Hf O O Hf O O O O Hf O O Hf Hf O Hf O O O Hf O Hf O O O O O Hf O Hf O O O Hf O O Hf O O Hf Hf O O Hf O O O O Hf Hf O O O O Hf O Hf O O Hf O O O Hf O O O Hf O Hf O O Hf O Ti Ti O Ti O O O Ti O O O O V O O O O O O Ti Ti V O O", "tags": "1110001111100100011011100101100111000101100000110010101100000111001000012121221112122112221111122121211122121111212222112211112222121122222211211111111111111111111111111", "positions_angstrom": [[3.547, 3.548, 12.724], [3.823, 4.63, 11.53], [6.692, 6.998, 9.445], [1.159, 3.825, 6.285], [6.919, 7.622, 6.301], [6.469, 1.469, 6.522], [9.97, 4.379, 10.263], [8.383, 4.448, 10.72], [0.307, 7.226, 16.272], [7.38, 0.528, 11.345], [2.378, 5.222, 11.046], [8.874, 3.632, 6.61], [10.361, 4.846, 8.786], [1.979, 0.092, 19.001], [3.841, 4.795, 6.089], [1.033, 4.197, 7.872], [7.846, 0.888, 7.2], [8.174, 1.348, 10.189], [3.017, 9.59, 10.394], [4.77, 3.497, 5.69], [5.409, 4.489, 15.423], [9.773, 1.027, 10.251], [1.835, 9.548, 13.452], [8.081, 8.376, 7.184], [1.217, 0.791, 8.522], [8.467, 4.789, 12.315], [1.856, 8.238, 7.702], [2.971, 6.207, 14.633], [0.405, 0.043, 9.674], [8.982, 2.022, 6.904], [10.392, 9.069, 9.154], [5.53, 5.052, 16.902], [5.94, 7.689, 10.7], [4.398, 5.46, 14.6], [2.26, 1.358, 7.419], [3.602, 4.779, 7.688], [3.718, 9.927, 8.912], [0.582, 1.984, 15.391], [2.317, 4.683, 5.496], [7.849, 2.946, 10.356], [3.45, 2.565, 13.992], [7.567, 8.204, 8.744], [1.594, 2.268, 6.27], [10.159, 4.002, 5.659], [4.715, 6.122, 5.767], [6.066, 3.047, 6.573], [1.596, 10.32, 10.735], [4.63, 2.988, 15.13], [0.318, 7.854, 8.178], [0.245, 6.421, 8.952], [2.636, 8.007, 10.598], [8.157, 9.908, 6.643], [0.322, 0.392, 15.08], [4.162, 3.597, 8.63], [9.928, 3.017, 14.839], [5.718, 7.19, 12.238], [7.372, 3.883, 6.049], [3.384, 2.216, 8.231], [7.768, 0.681, 8.785], [3.17, 9.232, 7.536], [5.41, 7.195, 6.777], [4.3, 3.841, 10.207], [7.542, 5.684, 10.003], [0.239, 9.836, 13.846], [5.585, 6.609, 8.292], [2.811, 0.039, 6.643], [1.98, 2.426, 14.606], [9.612, 7.793, 7.057], [8.996, 4.578, 7.933], [4.389, 8.449, 6.845], [5.712, 3.369, 8.145], [4.784, 8.204, 13.129], [4.274, 0.022, 24.075], [6.915, 7.013, 18.893], [5.746, 0.023, 22.69], [3.344, 0.068, 20.416], [2.981, 8.78, 24.447], [8.266, 7.021, 22.496], [4.255, 10.017, 15.698], [7.14, 8.744, 20.842], [0.763, 1.653, 18.909], [8.27, 3.522, 22.497], [1.949, 6.985, 18.883], [4.274, 3.523, 24.078], [6.858, 5.275, 22.981], [4.428, 8.674, 20.535], [0.664, 5.426, 19.1], [5.741, 7.024, 22.688], [0.175, 1.772, 24.498], [0.174, 8.774, 24.5], [5.85, 1.729, 19.062], [9.617, 5.11, 20.338], [8.354, 3.521, 20.446], [4.429, 1.774, 20.648], [1.91, 5.311, 20.881], [3.021, 0.024, 22.489], [5.422, 8.771, 24.503], [1.848, 8.767, 20.824], [9.526, 3.522, 24.078], [4.39, 5.496, 20.108], [1.608, 5.277, 22.976], [9.638, 8.802, 20.632], [9.646, 1.991, 20.139], [9.432, 5.701, 14.518], [1.611, 1.775, 22.974], [0.49, 7.026, 22.685], [3.203, 7.586, 15.414], [6.861, 1.773, 22.983], [1.908, 1.815, 20.826], [7.14, 1.754, 20.814], [5.923, 8.874, 19.171], [8.446, 7.041, 20.321], [5.746, 3.524, 22.691], [7.099, 5.246, 20.811], [1.61, 8.775, 22.973], [0.495, 0.024, 22.684], [0.172, 5.274, 24.5], [5.419, 5.274, 24.504], [2.007, 9.02, 17.234], [3.214, 3.502, 20.332], [9.524, 7.023, 24.077], [8.272, 0.017, 22.497], [4.642, 3.39, 18.84], [9.998, 10.437, 18.75], [5.986, 1.506, 16.955], [8.613, 0.048, 20.304], [3.019, 3.525, 22.494], [9.529, 0.021, 24.077], [8.232, 5.275, 24.451], [8.235, 1.775, 24.452], [0.645, 8.791, 19.132], [2.979, 5.279, 24.447], [7.222, 3.488, 18.8], [4.537, 7.989, 17.833], [6.859, 8.773, 22.981], [3.014, 7.032, 22.491], [0.493, 3.525, 22.685], [2.982, 1.776, 24.446], [4.271, 7.025, 24.076], [5.422, 1.773, 24.503], [3.19, 7.046, 20.442], [9.909, 7.131, 18.882], [8.232, 8.772, 24.454], [5.931, 5.077, 18.848], [10.332, 6.919, 11.844], [7.958, 0.624, 13.056], [1.655, 6.787, 11.56], [0.708, 2.065, 16.976], [5.437, 0.972, 15.414], [6.893, 4.318, 14.801], [9.71, 0.119, 12.85], [9.877, 8.432, 13.998], [3.674, 9.707, 13.326], [4.694, 0.033, 18.839], [6.793, 0.231, 14.443], [2.364, 6.661, 13.206], [7.211, 10.446, 18.894], [0.201, 5.71, 15.857], [7.926, 2.378, 13.22], [3.954, 10.108, 11.601], [4.934, 5.734, 11.997], [10.363, 4.86, 17.289], [1.865, 5.262, 15.345], [4.086, 1.077, 13.745], [8.482, 3.889, 13.999], [9.086, 6.987, 13.168], [3.503, 8.716, 16.681], [1.681, 3.592, 18.984], [7.238, 7.186, 12.898]]}, "structure_after_r2SCAN": {"cell_angstrom": [10.5, 10.5, 30.0], "elements": "O Si Si Si O O O Si O O O Si Si O Si O Si Si Si O Si O O Si O O O Si Si O O O O O Si O O Si O O Si O O O O Si O O Si O O O O Si O Si O O O Si Si O O Si O O O O O O O O Hf O O Hf O O O O Hf O O Hf Hf O Hf O O O Hf O Hf O O O O O Hf O Hf O O O Hf O O Hf O O Hf Hf O O Hf O O O O Hf Hf O O O O Hf O Hf O O Hf O O O Hf O O O Hf O Hf O O Hf O Ti Ti O Ti O O O Ti O O O O V O O O O O O Ti Ti V O O", "tags": "1110001111100100011011100101100111000101100000110010101100000111001000012121221112122112221111122121211122121111212222112211112222121122222211211111111111111111111111111", "positions_angstrom": [[3.834, 3.356, 12.745], [3.97, 4.537, 11.615], [6.719, 6.974, 9.441], [1.159, 3.825, 6.285], [6.919, 7.622, 6.301], [6.469, 1.469, 6.522], [10.001, 4.361, 10.263], [8.42, 4.431, 10.732], [0.611, 6.924, 16.233], [7.419, 0.545, 11.374], [2.484, 5.148, 11.306], [8.874, 3.632, 6.61], [10.361, 4.846, 8.786], [2.316, 0.003, 19.026], [3.841, 4.795, 6.089], [1.033, 4.197, 7.872], [7.846, 0.888, 7.2], [8.194, 1.346, 10.19], [3.042, 9.542, 10.393], [4.77, 3.497, 5.69], [5.64, 4.281, 15.451], [9.793, 1.022, 10.259], [1.937, 9.438, 13.498], [8.081, 8.376, 7.184], [1.217, 0.791, 8.522], [8.521, 4.72, 12.335], [1.856, 8.238, 7.702], [3.216, 6.022, 14.762], [0.423, 0.031, 9.681], [8.982, 2.022, 6.904], [10.392, 9.069, 9.154], [5.855, 4.888, 16.902], [6.017, 7.638, 10.739], [4.636, 5.254, 14.617], [2.26, 1.358, 7.419], [3.602, 4.779, 7.688], [3.718, 9.927, 8.912], [0.777, 1.922, 15.389], [2.317, 4.683, 5.496], [7.864, 2.941, 10.353], [3.665, 2.392, 14.026], [7.567, 8.204, 8.744], [1.594, 2.268, 6.27], [10.159, 4.002, 5.659], [4.715, 6.122, 5.767], [6.066, 3.047, 6.573], [1.626, 10.274, 10.724], [4.802, 2.801, 15.21], [0.318, 7.854, 8.178], [0.245, 6.421, 8.952], [2.721, 7.959, 10.674], [8.157, 9.908, 6.643], [0.279, 0.428, 14.919], [4.162, 3.597, 8.63], [10.229, 3.126, 14.989], [5.87, 7.114, 12.276], [7.372, 3.883, 6.049], [3.384, 2.216, 8.231], [7.768, 0.681, 8.785], [3.17, 9.232, 7.536], [5.41, 7.195, 6.777], [4.313, 3.843, 10.202], [7.582, 5.667, 10.005], [0.331, 9.701, 13.853], [5.585, 6.609, 8.292], [2.811, 0.039, 6.643], [2.171, 2.25, 14.559], [9.612, 7.793, 7.057], [8.996, 4.578, 7.933], [4.389, 8.449, 6.845], [5.712, 3.369, 8.145], [4.944, 8.155, 13.154], [4.615, -0.06, 24.123], [7.215, 6.931, 18.932], [6.088, -0.058, 22.738], [3.659, -0.009, 20.472], [3.323, 8.698, 24.496], [8.608, 6.94, 22.544], [4.567, 9.818, 15.89], [7.479, 8.662, 20.891], [1.092, 1.557, 18.927], [8.611, 3.441, 22.545], [2.239, 6.902, 18.94], [4.615, 3.441, 24.126], [7.2, 5.194, 23.03], [4.773, 8.61, 20.673], [0.982, 5.335, 19.144], [6.083, 6.942, 22.736], [0.516, 1.69, 24.546], [0.516, 8.692, 24.549], [6.164, 1.646, 19.134], [9.945, 5.029, 20.387], [8.68, 3.44, 20.494], [4.754, 1.705, 20.704], [2.242, 5.23, 20.914], [3.362, -0.058, 22.538], [5.763, 8.69, 24.552], [2.182, 8.691, 20.865], [9.867, 3.441, 24.127], [4.717, 5.42, 20.144], [1.949, 5.195, 23.024], [9.96, 8.71, 20.674], [9.971, 1.927, 20.146], [9.562, 5.579, 14.566], [1.953, 1.693, 23.023], [0.831, 6.944, 22.734], [3.544, 7.276, 15.699], [7.203, 1.691, 23.032], [2.232, 1.727, 20.861], [7.475, 1.672, 20.865], [6.231, 8.785, 19.27], [8.76, 6.947, 20.355], [6.087, 3.442, 22.739], [7.424, 5.162, 20.842], [1.952, 8.694, 23.022], [0.836, -0.057, 22.733], [0.514, 5.192, 24.549], [5.761, 5.192, 24.552], [2.21, 8.915, 17.24], [3.529, 3.43, 20.377], [9.865, 6.942, 24.126], [8.613, -0.065, 22.546], [4.956, 3.309, 18.887], [10.322, 10.353, 18.809], [6.257, 1.406, 17.005], [8.934, -0.027, 20.346], [3.36, 3.444, 22.542], [9.87, -0.061, 24.125], [8.574, 5.194, 24.5], [8.576, 1.694, 24.501], [0.948, 8.699, 19.194], [3.32, 5.197, 24.495], [7.534, 3.4, 18.849], [4.692, 7.872, 18.102], [7.201, 8.692, 23.029], [3.356, 6.951, 22.54], [0.835, 3.444, 22.734], [3.324, 1.694, 24.495], [4.612, 6.943, 24.124], [5.764, 1.691, 24.552], [3.53, 6.983, 20.472], [10.208, 7.039, 18.905], [8.574, 8.691, 24.502], [6.245, 4.981, 18.874], [10.518, 6.838, 12.028], [8.178, 0.5, 13.014], [1.84, 6.756, 11.775], [1.016, 1.865, 16.963], [5.662, 0.814, 15.513], [7.079, 3.988, 14.753], [9.797, -0.318, 12.685], [10.027, 8.306, 14.24], [3.786, 9.604, 13.278], [5.023, -0.055, 18.926], [7.019, 0.252, 14.433], [2.611, 6.665, 13.402], [7.532, 10.356, 18.948], [0.425, 5.402, 15.875], [8.608, 2.205, 13.153], [4.006, 10.074, 11.58], [5.088, 5.65, 12.049], [10.62, 4.671, 17.38], [2.103, 4.987, 15.336], [4.266, 0.875, 13.837], [8.722, 3.79, 13.985], [9.231, 6.932, 13.312], [3.746, 8.552, 16.835], [2.007, 3.5, 19.011], [7.377, 7.118, 12.948]]}, "run_times": ["melt and quench of 2 cells with the learned potential PET-MAD, 64 runs (169 atoms): 1,965 to 6,290 s each on 4 vCPUs (AMD EPYC, Intel Xeon).", "r²SCAN relaxation, 128 runs (169 atoms): 113 to 1,026 s each on 16 vCPUs (AMD EPYC, Intel Xeon).", "HSE06 single point, 4 runs (169 atoms): 698 to 1,092 s each on 16 vCPUs (AMD EPYC, Intel Xeon)."]}